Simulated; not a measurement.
{"formula": "Cs2KGaH6", "space_group": "Fm-3m", "property": "spin–orbit splittings at the band edges", "method": {"name": "r²SCAN with spin–orbit coupling", "program": "dft", "known_error": "In our tests on 11 semiconductors with no atom heavier than tellurium, r²SCAN's split-off energies were typically 5% under the measured ones (in Carrier and Wei, arXiv:cond-mat/0403409), while its gaps are usually too narrow, and its spin splittings have had only one test against measurement (Sakano et al., arXiv:1205.3005)."}, "notes": ["The bands, and so the gap, were made self-consistent with spin–orbit coupling, with no atom moved.", "The crystal has an inversion, which with time reversal keeps every level twofold, so no band's spins are split.", "Coordinates of k are in the reciprocal axes of the conventional cell.", "The remaining notes are on the crystal's structure and ground state.", "The gap in r²SCAN is typically 20 to 30% too narrow, by our tests."], "structure": {"cell": {"a": 8.845}, "sites": [["Cs", "8c", 0.25, 0.25, 0.25], ["K", "4a", 0, 0, 0], ["Ga", "4b", 0.5, 0.5, 0.5], ["H", "24e", 0.2985, 0, 0]], "relaxed_in": "r²SCAN", "starting_structure": "a calculated one from the Alexandria database"}, "values": {"r²SCAN_gap_without_the_coupling_eV": 2.33, "r²SCAN_gap_with_the_coupling_eV": 2.33, "valence_top_at": "near k = (0.67, 0.67, 0)", "conduction_bottom_at": "Γ", "valence_spin_splitting_meV": 0, "valence_spin_splitting_coefficient_α_eV_Å": 0, "conduction_spin_splitting_meV": 0, "conduction_spin_splitting_coefficient_α_eV_Å": 0}, "ground_state": {"method": "r²SCAN", "program": "dft", "energy_above_hull_meV_per_atom": 47, "magnetic_order": "none"}, "notes_on_the_results": {"notes": ["Without the coupling, neither edge is a threefold level that lies clear of the other bands, so no split-off energy is given."]}, "run_times": {"this_property": ["r²SCAN+SOC single point with band energies (10 atoms, 4×4×4 k-mesh, with a search for the band edges over many further k-points): 6 s on 16 vCPUs (Intel Xeon)."]}}